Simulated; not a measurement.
{"formula": "Fe2CoSi", "space_group": "Pmmm", "property": "optical response and colour of a metal", "method": {"name": "r²SCAN", "program": "dft", "known_error": "In our tests on 21 metals, its reflectance near 633 nm missed the measured one by 4 percentage points in the median, but by 19 to 28 in copper, TiN and AuAl₂, and in an earlier test by 38 in VN."}, "notes": ["The spectrum is that of independent particles, without local fields or spin–orbit coupling. The free electrons' damping isn't calculated, but taken as 0.1 eV. The transitions between bands are smeared by 0.1 eV, and their lifetimes, which would smooth peaks and dips, are left out.", "A reflectance is a flat surface's at normal incidence, and the colour is that of its mirror reflection in daylight. They and ε are means over polarisations. The film is free-standing and has that mean ε, and the sunlight is AM1.5G. The sphere is far smaller than the wavelength, and a value for a range is a mean over photon energy. The dip is the lowest clear local minimum from 390 to 750 nm, and its place is only rough.", "These are the figures of the magnetic order that is given, and can change much with that order. The plasma energy and colour can be far off if the moments are false.", "The lowest plasmon is taken as the first energy at which ε₁ rises through zero with an ε₂ under 2, or under 5 if that zero is sharp. The strongest peak of energy loss can lie far higher. Over 8 eV ε₁ often grazes zero, so the plasmon can be many eV wide, and another zero could have counted. Its energy hasn't been tested against measurement.", "The remaining notes are on the crystal's structure and ground state.", "r²SCAN puts the magnetic metals Cr, Fe and Co too low in energy beside many of their compounds, so one that has been made can seem unstable, most of all where that element is among its competing phases.", "r²SCAN can give a metal moments that are too large, or that the real one lacks, and can choose the wrong order."], "caution": "The crystal's structure or ground state is in some doubt; see the notes after the results.", "structure": {"cell": {"a": 2.839, "b": 3.918, "c": 3.946}, "sites": [["Fe", "1a", 0, 0, 0], ["Fe", "1f", 0.5, 0.5, 0], ["Co", "1d", 0.5, 0, 0.5], ["Si", "1g", 0, 0.5, 0.5]], "relaxed_in": "r²SCAN", "starting_structure": "a calculated one from the Alexandria database"}, "values": {"unscreened_plasma_energy_of_free_electrons_eV": 4.6, "least_unscreened_plasma_energy_over_polarisations_eV": 4.47, "polarisation_of_plasmon_and_onset": "none, as they are those of the mean ε", "lowest_plasmon_eV": 19.73, "interband_onset_eV": null, "reflectance_percent": {"450 nm": 50, "550 nm": 52, "633 nm": 56, "650 nm": 56}, "permittivity_at_633_nm": {"ε1": 0.13, "ε2": 23}, "dip_in_reflectance": {"wavelength_nm": 490, "reflectance_percent": 49}, "interband_ε2": {"0.5 eV": 46, "0.75 eV": 43, "1 eV": 32, "1.25 eV": 25, "1.5 eV": 25, "2 eV": 22, "3 eV": 17, "5 eV": 7.6}, "colour_CIELAB": {"L*": 78, "a*": 4, "b*": 2, "C*": 4}, "sunlight_absorbed_by_an_opaque_piece_percent": 42, "daylight_through_a_10_nm_film_percent": 24, "width_of_hyperbolic_range_eV": 0.0, "absorption_of_a_small_sphere_in_water_um2_per_um3": {"400 to 700 nm": 14, "700 to 1350 nm": 5.2}, "mean_interband_ε2_from_800_to_2500_nm": 33}, "ground_state": {"method": "r²SCAN", "program": "dft", "energy_above_hull_meV_per_atom": 76, "magnetic_order": "ferromagnetic"}, "notes_on_the_results": {"notes": ["The free electrons' plasma energy is 4.60 eV (4.8 along a, 4.5 along b and 4.6 along c). The mean ε₁ first rises through zero at 1.27 eV, but with an ε₂ of 26 that is too damped to count as a plasmon. The lowest zero that is sharp, or has little loss, is the plasmon at 19.73 eV.", "The mean ε₂ of the transitions between bands is already over 1 at 0.3 eV, the lowest energy that is looked at, so no onset is given. A clear window, in which it stays under 1 just above the plasmon, is looked for only where the plasmon lies under 5 eV.", "At 633 nm, by axis, ε is −1.2 + 22i along a, −2.3 + 20i along b and 3.9 + 26i along c.", "The absorption of a small sphere of it in water has no strong, clear peak between 0.5 and 5 eV, but rises to 51 μm² per μm³ by 5 eV. The sphere's plasmon needs ε₁ near −3.5 and a small ε₂.", "From 3.98 eV to 5.07 eV, ε₁ is negative for one polarisation and positive for another, and that is the widest of several such stretches. But to count as hyperbolic it has to be larger in size than ε₂ in both, and no such range is 0.05 eV wide. Within that stretch it comes nearest at 4.76 eV, where ε is 0.90 + 5.7i along a, −1.0 + 8.8i along b and 1.6 + 8.6i along c.", "The remaining notes are on the crystal's structure and ground state.", "Another structure of this formula, one from the Materials Project in space group F-43m, lies 63 meV per atom below the crystal."]}, "run_times": {"this_property": ["r²SCAN single point with independent-particle optics (4 atoms, 4,608 k-points, 2,304-point k-mesh for the optics, 62 bands, k·p interpolation between the k-points, spin-polarised): 53 s on 16 vCPUs (AMD EPYC)."]}}